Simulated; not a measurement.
{"step": "Ir(CH2CHCH2)3* + O* → Ir(CH2CHCH2)2(CH2CHCH)* + OH*", "covered_by": "O*, 12 in the cell, or 7.4 a nm²", "face": "Ir(111)", "about": "Part of a network of reactions for the thermal atomic layer deposition of Ir on itself. The slab was cut from the crystal at rev-vdW-DF2's lattice (a = 3.859 Å), and is 11.1 Å thick, with its lowest 67% of atoms held. In rev-vdW-DF2's tests of this slab with Cl, CO and an adatom, a finer k-mesh than the energies' moved an energy of adsorption by up to 0.02 eV (1.0%), a wider cell (where the site was the same) by 0.05 eV (2.3%), and more held layers by 0.06 eV (2.9%), where the percentages are of those energies' mean size.", "method": "Plane-wave PAW DFT in our DFT code. rev-vdW-DF2 made the structures and vibrations, from starts that learned potentials proposed, and r²SCAN+rVV10, optB88-vdW and RPBE are single points on those structures. optB88-vdW is close kin to rev-vdW-DF2, so their agreement shows little. RPBE has no dispersion, so it binds large fragments too weakly, to the slab and to each other. A star marks what is adsorbed. Energies are electronic, with no zero-point energy unless they say so. PET-MAD ran with D3 dispersion. The slab is Ir150, with its lowest 100 atoms held, in a cell of 1.61 nm² by 32.5 Å, with a dipole correction. Its k-mesh is 2×2 shifted for structures and 3×3 shifted for energies, which are extrapolated from a Gaussian smearing of 0.2 eV. Each energy had a search for lower electronic states. rev-vdW-DF2's also tested for a magnet, and the other methods have spin only where it found one. In a bond or a structure the slab's atoms are marked (s) and the layer's (l), and z is from the slab's highest atom under the layer alone. Atoms count as bonded within 1.22 times the sum of their covalent radii plus 0.1 Å, and hollows of different stacking aren't told apart. Wavenumbers are with the slab held still, so by the reduced mass the stretch of a bond to one of its atoms is too low, by up to about half where that atom is much the lighter. The layer is held still too, so the stretch of a heavy atom's bond to one of its light atoms can be several times too low. The layer's copies are spectators, and whatever the equation names is added to them. Every structure has that same count, which stay whole on the slab but are arranged anew, and its energy is taken against the layer alone, as its own search arranged it, which needn't be the lowest way. What is added can squeeze the spectators into the rest of a small cell, which can cost more than on a wide face at this coverage. Only a metal atom that is added, bare or in a complex, may bond to spectators, and not if one of its ligands is their like. Any other bond to one counts as another species, and so as another step. Whether such a layer would form, or last at a process's temperature, isn't tested here. Each reactant and product is at its lowest found, in a cell of its own with the whole layer. But Ir(CH2CHCH2)3* was sought by landing the free molecule, so a lower form may lie behind a barrier. A path may pass through such a form, and the values still count from the given one.", "the_layer_alone_in_rev-vdW-DF2": {"copies_by_their_bonds": {"O to 3 Ir": 12}}, "search": "The learned potential PET-MAD began 18 scans and 40 guesses with the bonds half made, tried tops in 80 further arrangements of the spectators, and refined the lowest. Another search began from a low pose of Ir(CH2CHCH2)3* that DFT had relaxed. DFT tried only the lowest few paths, and a lower one may exist. Moves between sites, of the spectators too, are taken to be faster than the step.", "known_errors": ["Against 15 barriers of small molecules on Ru, Rh, Ir and NiAl, derived from measurements (three are those of functionals that match molecular beams, one of them RPBE), the mean absolute error was 0.41 eV (46% of the mean size) in rev-vdW-DF2, 0.50 (55%) in r²SCAN+rVV10, 0.35 (39%) in optB88-vdW and 0.16 (18%) in RPBE. On average rev-vdW-DF2 put the 7 from the gas 0.56 eV (77%) too low, the 5 splittings on the surface 0.29 eV (31%) too low and the 3 recombinations 0.28 eV (22%) too high. In rev-vdW-DF2, 29 differences between them of over 0.2 eV (0.87 on average) were 58% off, and 86% had the right sign. So rev-vdW-DF2 missed our pass mark (0.2 eV and 25%, with differences under 50% off and 85% right in sign). RPBE met it. Trends between faces are barely tested. No measured case had a halogen, a precursor or a large ligand, or was on Mo or a silicide.", "In all 26 whole reactions that were checked against tabulated enthalpies (of metal halides, carbonyls and RuO₄), all four methods put the way from the gaseous precursor to the film too far uphill, by a mean 1.6 to 1.9 eV a molecule (47% to 57% of the mean size). Their spread doesn't show this error, and how it's shared among the steps is unknown.", "That check is of clean faces. Among spectators only two values were checked, water's binding among O on Ru and CO's barrier to burning among O on Rh (with 0.44 of a layer, against the measured 0.5), and the mean absolute error was 0.18 eV (20% of the mean size) in rev-vdW-DF2, 0.33 (37%) in r²SCAN+rVV10, 0.18 (21%) in optB88-vdW and 0.27 (30%) in RPBE. These are too few for a pass.", "A lower arrangement may exist. A fragment that is no step's reactant has seldom had such a start.", "Of 161 random states and tops on covered faces, a search twice as long from another seed found one lower by over 0.1 eV for 29 (18%), by 1.12 eV at most, and only a higher one for 25. It found one for 1 of the 2 that had none.", "In 14 random cases with no spin in the narrower cells, VASP's r²SCAN+rVV10 gave the saddles' heights over their two ends within 0.008 eV of this program's on average (1.0% of their mean size), and 0.04 eV at worst."], "outcome": "The top is a saddle that was converged on DFT's forces, with a negative curvature along its mode. DFT relaxations from its two sides gave the structures before and after it. Those could stop at 0.05 eV/Å, so either may be a shelf and no true minimum.", "top_above_the_reactants_eV": {"covered": {"rev-vdW-DF2": 0.89, "r²SCAN+rVV10": 0.93, "optB88-vdW": 0.93, "RPBE": 0.96, "range": "0.07 eV, 8% of their mean size (0.04 eV without RPBE)"}, "clean": {"rev-vdW-DF2": 0.97, "r²SCAN+rVV10": 0.95, "optB88-vdW": 1.04, "RPBE": 1.13}}, "rise_of_the_top_from_the_clean_face_eV": {"rev-vdW-DF2": 0.8, "r²SCAN+rVV10": 0.86, "optB88-vdW": 0.7, "RPBE": 0.79, "range": "0.16 eV, 20% of their mean size (0.16 eV without RPBE)", "signs": "agree"}, "rates": {"about": "By transition-state theory, at kT/h over the highest in free energy of the top and the two sides, with no tunnelling, diffusion or count of equivalent paths. Where two fragments meet, a constant is per site, and is to be multiplied by both coverages. The adsorbate's atoms vibrate harmonically on a rigid slab, with imaginary modes and those under 50 cm⁻¹ raised to that, which understates the entropy of what is loosely bound. They leave out the layer's own vibrations and the entropy of its arrangements. The products apart have no energy here, so no rise to them is counted.", "°C": [200, 300, 400], "forward": {"rev-vdW-DF2_zero_point_change_to_the_top_eV": -0.15, "rev-vdW-DF2_prefactor_over_the_top_at_300_°C_per_s": "6.6e+12", "log10_rate_constant_per_s": {"rev-vdW-DF2": [4.8, 6.3, 7.3], "r²SCAN+rVV10": [4.4, 5.9, 7.0], "optB88-vdW": [4.4, 5.9, 7.0], "RPBE": [4.1, 5.6, 6.8], "range": [0.7, 0.7, 0.5], "range_without_RPBE": [0.4, 0.4, 0.3]}}}, "in_rev-vdW-DF2": {"apart": {"Ir(CH2CHCH2)3*": "C to 1 Ir", "O*": "O to 3 Ir"}, "along_the_path": {"before": {"eV_against_the_top_on_the_structures_mesh": -0.73, "parting_C15–H16_Å": 1.15, "forming_H16–O26_Å": 2.26, "bonded": "C to 1 Ir; O to 3 Ir"}, "top": {"eV_against_the_top_on_the_structures_mesh": 0.0, "parting_C15–H16_Å": 1.42, "forming_H16–O26_Å": 1.29, "bonded": "C to 1 Ir; O to 2 Ir"}, "after": {"eV_against_the_top_on_the_structures_mesh": -0.37, "parting_C15–H16_Å": 2.24, "forming_H16–O26_Å": 1.01, "bonded": "C to 1 Ir; O to 2 Ir"}}, "at_the_top": {"bonds_to_the_slab_Å": {"C15–Ir(s)": [2.12], "O26–Ir(s)": [2.05, 2.05]}, "own_bonds_Å": {"Ir1–C2": 2.25, "Ir1–C5": 2.17, "C2–C5": 1.41, "Ir1–C7": 2.14, "C5–C7": 1.45, "Ir1–C10": 2.31, "Ir1–C13": 2.21, "C10–C13": 1.4, "Ir1–C15": 2.44, "C13–C15": 1.45, "Ir1–C18": 2.19, "Ir1–C21": 2.14, "C18–C21": 1.43, "Ir1–C23": 2.21, "C21–C23": 1.42}, "bader_charge_e": -0.14, "bader_charges_e": {"Ir1": 0.59, "C2": -0.08, "C5": -0.06, "C7": -0.09, "C10": -0.11, "C13": -0.06, "C15": -0.32, "C18": -0.12, "C21": -0.05, "C23": -0.12, "O26": -0.82}, "work_function_eV": {"the_layer_alone": 6.26, "with_it": 4.71}, "wavenumbers_cm-1": "1306i 34 34 49 63 66 102 133 159 171 198 231 251 278 312 330 350 355 379 395 405 430 453 491 554 557 571 598 768 782 792 797 807 892 901 903 905 934 947 958 967 972 975 980 986 1005 1011 1017 1126 1162 1180 1211 1216 1216 1228 1267 1377 1383 1395 1446 1455 1473 1474 1481 2981 3013 3025 3028 3043 3044 3064 3087 3098 3104 3114 3116 3131 3134", "to_the_nearest_spectators_Å": ["H14–O(l) 2.08", "H17–O(l) 2.27", "H25–O(l) 2.45"], "structure_Å": "Ir1 0.00 0.00 4.28; C2 2.04 -0.95 4.29; H3 1.84 -2.00 4.51; H4 2.68 -0.77 3.42; C5 1.93 0.04 5.28; H6 2.50 0.96 5.20; C7 0.85 -0.10 6.24; H8 0.66 -1.08 6.67; H9 0.66 0.74 6.92; C10 0.34 2.28 4.17; H11 -0.26 2.88 4.85; H12 1.41 2.45 4.18; C13 -0.27 1.78 3.00; H14 -1.32 1.99 2.81; C15 0.48 0.94 2.09; H16 0.22 -0.46 2.10; H17 1.56 1.00 2.29; C18 -0.81 -2.03 4.49; H19 -0.92 -2.43 3.48; H20 -0.34 -2.70 5.21; C21 -1.73 -1.06 4.97; H22 -1.93 -0.95 6.04; C23 -2.19 -0.09 4.05; H24 -2.79 0.76 4.41; H25 -2.38 -0.37 3.01; O26 0.22 -1.63 1.56; Ir(s) 0.22 0.94 -0.02; Ir(s) -1.08 -1.43 -0.01; Ir(s) 1.51 -1.40 -0.02; O(l) -2.56 2.54 1.23; O(l) 2.87 2.54 1.26; O(l) -3.95 0.15 1.21"}}, "notes": ["Ir(CH2CHCH2)3* is bound differently on the clean face (C to 1 Ir (×2)), so the two faces' values are of unlike states.", "Some of the clean face's values are from a cell of another width.", "The two faces' tops are bound in unlike ways, so their difference includes a change of path."], "run_times": ["a search for a fragment's layers with the learned potential PET-MAD (179 atoms): 2,130 s on 16 vCPUs (AMD EPYC).", "anneals by molecular dynamics, and relaxations with a learned potential, and not DFT (162 atoms): 146 s on one shared H100.", "relaxations with a learned potential, and not DFT (162 atoms): 1 s on one shared H100.", "rev-vdW-DF2 relaxation of a slab in our DFT code, 4 runs (162 atoms): 179 to 242 s each on 16 vCPUs (AMD EPYC).", "a run of our DFT code that needed more memory, 3 runs (162 to 188 atoms): 199 to 394 s each on 16 vCPUs (AMD EPYC, Intel Xeon).", "rev-vdW-DF2 single point on a slab in our DFT code, with a search for lower electronic states, 3 runs (162 to 188 atoms): 723 to 1,271 s each on 32 vCPUs (AMD EPYC, Intel Xeon).", "a search for a fragment's poses with the learned potential PET-MAD (175 atoms): 2,022 s on 16 vCPUs (AMD EPYC).", "a search for a step's saddles with the learned potential PET-MAD, 4 runs (176 to 188 atoms): 2,544 to 6,123 s each on 16 vCPUs (AMD EPYC, Intel Xeon).", "a search for a fragment's poses among spectators with the learned potential PET-MAD (187 atoms): 929 s on 16 vCPUs (Intel Xeon).", "rev-vdW-DF2 search for a saddle and its ends in our DFT code, with the learned potential PET-MAD choosing the steps, 3 runs (188 atoms): 4,238 to 6,517 s each on 16 vCPUs (AMD EPYC, Intel Xeon).", "r²SCAN+rVV10 single point on a slab in our DFT code, with a search for lower electronic states, 2 runs (162 to 188 atoms): 968 to 1,217 s each on 16 vCPUs (AMD EPYC, Intel Xeon).", "optB88-vdW single point on a slab in our DFT code, with a search for lower electronic states, 2 runs (162 to 188 atoms): 267 to 421 s each on 16 vCPUs (AMD EPYC, Intel Xeon).", "RPBE single point on a slab in our DFT code, with a search for lower electronic states, 2 runs (162 to 188 atoms): 201 to 315 s each on 16 vCPUs (AMD EPYC, Intel Xeon).", "rev-vdW-DF2 single point on a slab in our DFT code, with a search for lower electronic states (162 atoms): 91 s on 16 vCPUs (AMD EPYC).", "rev-vdW-DF2 force constants of an adsorbate by finite differences in our DFT code, 5 runs (188 atoms): 1,962 to 6,773 s each on 16 vCPUs (AMD EPYC, Intel Xeon)."]}